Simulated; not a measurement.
{"formula": "Sr2AgSi3", "space_group": "Fmmm", "property": "electric field gradients and quadrupole couplings", "method": {"name": "r²SCAN", "program": "dft", "known_error": "In our tests on 74 crystals, 83 quadrupole couplings of various elements lay typically 10% from the measured ones, and within 25% four times in five, though small ones can be far off."}, "notes": ["The gradients are for atoms at rest. Vzz is the tensor's principal value of largest size. A coupling is the size of eQVzz/h, for the isotope's tabulated quadrupole moment Q (Stone, IAEA, INDC(NDS)-0833, 2021). A site's number counts its element's sites in the structure's order."], "caution": "Some of these results are doubtful; see the notes after them.", "structure": {"cell": {"a": 8.458, "b": 9.287, "c": 14.616}, "sites": [["Sr", "8f", 0.25, 0.25, 0.25], ["Sr", "8h", 0, 0.2478, 0], ["Ag", "8i", 0, 0, 0.3336], ["Si", "8i", 0, 0, 0.1613], ["Si", "16n", 0.2431, 0, 0.0807]], "relaxed_in": "r²SCAN", "starting_structure": "a calculated one, made by putting other elements into a structure from the Materials Project or the Crystallography Open Database and relaxing it with the learned potential PET-OMat"}, "values": {"sites": {"Sr1": {"Vzz_1e21_V_per_m2": -0.87, "asymmetry": 0.58, "Vzz_axis": "along b", "isotope": "87Sr", "quadrupole_coupling_size_MHz": 6.39, "highest_NQR_line_MHz": 1.04}, "Sr2": {"Vzz_1e21_V_per_m2": 0.8, "asymmetry": 0.77, "Vzz_axis": "along c", "isotope": "87Sr", "quadrupole_coupling_size_MHz": 5.91, "highest_NQR_line_MHz": 0.936}, "Ag": {"Vzz_1e21_V_per_m2": 15.8, "asymmetry": 0.05}, "Si1": {"Vzz_1e21_V_per_m2": 1.49, "asymmetry": 0.09}, "Si2": {"Vzz_1e21_V_per_m2": 1.29, "asymmetry": 0.65}}}, "ground_state": {"method": "r²SCAN", "program": "dft", "energy_above_hull_meV_per_atom": 0, "magnetic_order": "none"}, "notes_on_the_results": {"notes": ["At Ag, Si1 and Si2, a coarser mesh of k-points may change the gradient by up to a quarter, or by 0.04 × 10²¹ V/m² where it is small."]}, "run_times": {"this_property": ["r²SCAN single point with electric field gradients, 2 runs (12 atoms): 8 s (360 k-points) and 12 s (720 k-points) on 16 vCPUs (AMD EPYC)."]}}